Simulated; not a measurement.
{"formula": "RbNi3(CO3)4", "space_group": "R32", "property": "band gap", "method": {"name": "HSE06, without phonons or spin–orbit coupling", "program": "dft", "known_error": "In our tests HSE06 and r²SCAN disagreed on which magnets are half-metals, as on Co₂MnSi and Co₂FeSi, and we have no test of one spin's gap against measurement."}, "notes": ["HSE06 exaggerates a metal's splitting of the spins, and can make a half-metal of one that really has no such gap, or no moments.", "The calculation keeps the crystal's symmetry, so it could miss a gap that needs orbitals or charges to order, or atoms to pair.", "The remaining notes are on the crystal's structure and ground state.", "r²SCAN+U can choose the wrong magnetic order, or give one to a crystal that really has none."], "caution": "The crystal's structure or ground state is in some doubt; see the notes after the results.", "structure": {"cell": {"a": 9.48, "c": 8.198}, "sites": [["Rb", "3a", 0, 0, 0], ["Ni", "9d", 0.5466, 0, 0], ["C", "3b", 0, 0, 0.5], ["C", "9e", 0.454, 0, 0.5], ["O", "9e", 0.5926, 0, 0.5], ["O", "9e", 0.8643, 0, 0.5], ["O", "18f", 0.0041, 0.2096, 0.2157]], "relaxed_in": "r²SCAN+U (U = 2.4 eV on Ni)", "starting_structure": "a calculated one from the Alexandria database"}, "values": {"band_gap_eV": 0.0, "gap_of_one_spin_eV": 5.15, "sizes_of_the_largest_moments_within_atomic_spheres_μB": {"Ni": 1.67}}, "ground_state": {"method": "r²SCAN+U", "program": "dft", "energy_above_hull_meV_per_atom": 88, "band_gap_eV": 0.0, "magnetic_order": "ferromagnetic"}, "notes_on_the_results": {"notes": ["It is a half-metal in HSE06: the minority spin has a gap of 5.15 eV, with the Fermi level about 0.8 eV above the gap's lower edge.", "In r²SCAN+U it is a half-metal too.", "The remaining notes are on the crystal's structure and ground state.", "The ground state's Fermi level lies about 0.3 eV below a gap of about 3.1 eV, with 1 hole between them for every 20 atoms. A functional without exact exchange, or a high symmetry, can spread out a carrier that the real crystal traps.", "The crystal comes out as a metal with its U, which suits insulators: a U favours moments, and an order of charges or orbitals that would open a gap can be missed."]}, "run_times": {"this_property": ["HSE06 single point with band energies, 2 runs (20 atoms, 100 k-points, bands at 5 k-points, spin-polarised): 3.6 to 6.1 min each on 16 vCPUs (Intel Xeon).", "PBEsol+U single point, 2 runs (20 atoms, 3×3×3 k-mesh, spin-polarised): 18 to 24 s each on 4 vCPUs (Intel Xeon).", "PBEsol+U search for the lowest filling of the orbitals (20 atoms, 3×3×3 k-mesh, spin-polarised, light settings): 27 s on 4 vCPUs (Intel Xeon).", "Together these used 2.7 vCPU-hours."]}}